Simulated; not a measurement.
{"molecule": "GeEtCl2", "what": "The cross section and rate for the ionisation of dichloro(ethyl)germanium by electrons, with its polarisability, in the gas", "formula": "C2H5Cl2Ge", "ligands": {"Et": "ethyl"}, "about": "Each species is calculated as one molecule in vacuum, in its lowest form found. Molecules are chosen to fill series, and some have never been made.", "series": ["The ions of MEtCl2, in the gas", "The ions of GeCl2X, in the gas", "The ions of GeEtX2, in the gas", "The ions of GeEtₙCl2, in the gas", "The ions of GeEt₃₋ₙClₙ, in the gas", "The ions of GeEtClₙ, in the gas"], "method": {"structure": "The lowest form found of the neutral, a doublet, from starts that the learned potential OrbMol-v2 proposed. It was relaxed in ωB97X-D3(BJ), in PySCF.", "cross_section": "The binary-encounter-Bethe (BEB) model of Kim and Rudd (Phys. Rev. A 50, 3954), a formula with no fitted constant, on the binding and kinetic energies of Hartree–Fock orbitals from PySCF 2.15.1. Those are in def2-TZVP. The level with the largest share (94%) of the orbital that ωB97X-D3(BJ)'s ion lacks is moved to ωB97M-V's vertical ionisation energy, as is any that lies above that, and the others keep Hartree–Fock's energies, which are often too deep. The rates depend strongly on those levels, so they're rougher than the peak. It's the total over all the ions that a collision gives, but leaves out excitation followed by autoionisation. Orbitals of like energies are listed together. Atoms beyond Ne have that basis uncontracted, and SBKJC core potentials, after Huo and Kim (Chem. Phys. Lett. 319, 576). Ionisation from those cores is left out.", "on_G₀W₀'s_levels": "The same sum, on ωB97X-D3(BJ)'s orbitals in that basis, with their binding energies from PySCF's G₀W₀ (density-fitted, by analytic continuation), and with no level moved. Each estimates a band of the photoelectron spectrum, without spin–orbit coupling, though beyond about 20 eV a real band often breaks up into satellites. Levels that DFT puts deeper than 40 eV only keep DFT's energies, and are marked so. A level's make-up is Löwdin's, in the free atoms' orbitals. Each spin has levels of its own, which only roughly stand for the ion's multiplets.", "dipole_and_polarisability": "ωB97M-V without its VV10 term, in PySCF, with all electrons in x2c-TZVPPall and diffuse functions. The polarisability is the electronic part alone, from the dipole in small static fields."}, "checks_against_measurements": ["On 13 measured peak cross sections of main-group molecules (etchants, CO2 and halides of Si, Ga, Ge and Sn), BEB on Hartree–Fock's levels is off by a mean of 1.54 Å² (20.6%), and it misses the limits that were set beforehand (20% in values, 50% in their differences, and 85% of those with the right sign). Its mean signed error is -9.8%, and its largest is 3.71 Å². Its differences between related molecules are 38% off, and 10 of the 11 that are clearly not zero have the right sign. On those 13, BEB on G₀W₀'s levels is off by 22.7%, and misses the limits too. On 7 more (alcohols, oxides of nitrogen and C2H2), which are too few to judge, the two are off by 12.5% and 20.6%, or 16.1% and 19.5% with a rough value for SiMe4.", "The rates, and the cross sections away from the peak, aren't checked.", "On 240 measured photoelectron bands up to 20 eV, of 50 small closed-shell molecules with no metal (matched in order), G₀W₀ is off by a mean of 0.24 eV (1.6%) and at most 1.0 eV, which passes the limit of 3% that was set beforehand. On 58 measured first bands of closed shells, many with heavy atoms, G₀W₀ is off by a mean of 0.15 eV (1.3%) and at most 0.5 eV, which passes the limit of 3% that was set beforehand. Radicals' aren't checked.", "On 16 measured polarisabilities (of hydrides, halides, three metallocenes and OsO4), ωB97M-V is off by a mean of 0.31 Å³ (3.6%), which passes the limit of 6% that was set beforehand, as do its trends. It had no case like this one, so this counts as unchecked."], "vertical_ionisation_energy_eV": {"ωB97M-V": 8.58, "PBE0-D3(BJ)": 8.54, "r²SCAN-D4": 8.51, "B2GP-PLYP-D3(BJ)": 8.52, "CCSD(T)": 8.58}, "Hartree–Fock_orbitals_[binding_eV,kinetic_eV,electrons]": [[9.6, 21.8, 1, "moved to the ionisation energy"], [11.5, 25.5, 1], [12.2, 24.3, 4], [12.8, 22.7, 2], [13.5, 21.9, 3], [13.9, 25.4, 2], [14.4, 24.8, 2], [14.8, 31.1, 2], [15.8, 24.7, 1], [16.3, 24.0, 1], [17.3, 24.0, 2], [18.2, 17.9, 1], [19.2, 17.2, 1], [23.6, 32.3, 2], [28.4, 33.2, 2], [29.1, 14.7, 2], [29.9, 14.0, 2], [306.1, 435.9, 4]], "BEB_cross_section_Å²": {"10 eV": 0.172, "12 eV": 0.433, "15 eV": 1.9, "20 eV": 5.4, "30 eV": 10.2, "50 eV": 14.1, "70 eV": 14.7, "100 eV": 14.1, "200 eV": 10.9, "500 eV": 6.21, "1000 eV": 3.73}, "its_peak": {"eV": 70, "Å²": 14.7}, "BEB_rate_coefficient_for_Maxwellian_electrons_m³_per_s": {"kT = 2 eV": {"value": 3.4e-16, "with_the_methods'_highest_and_lowest_ionisation_energies": [3.4e-16, 3.5e-16]}, "kT = 3 eV": {"value": 2.8e-15, "with_the_methods'_highest_and_lowest_ionisation_energies": [2.8e-15, 2.9e-15]}, "kT = 5 eV": {"value": 1.9e-14, "with_the_methods'_highest_and_lowest_ionisation_energies": [1.9e-14, 1.9e-14]}, "kT = 10 eV": {"value": 1e-13, "with_the_methods'_highest_and_lowest_ionisation_energies": [1e-13, 1e-13]}}, "on_G₀W₀'s_levels": {"G₀W₀_levels_[binding_eV,kinetic_eV,electrons,make-up]": [[8.9, 22.5, 1, "39% Ge 4p, 26% Cl 3p"], [11.1, 26.1, 1, "53% Cl 3p, 29% C 2p"], [11.5, 24.5, 4, "90% Cl 3p"], [11.8, 23.7, 1, "98% Cl 3p"], [12.1, 22.1, 1, "84% Cl 3p"], [12.5, 22.2, 2, "70% Cl 3p"], [12.8, 22.2, 1, "61% Cl 3p"], [13.1, 26.7, 1, "35% Cl 3p, 31% C 2p"], [13.2, 27.9, 1, "40% C 2p, 36% H 1s"], [13.6, 23.6, 2, "54% Cl 3p"], [13.9, 31.3, 2, "72% C 2p"], [15.1, 24.7, 2, "53% C 2p, 22% H 1s"], [16.1, 24.3, 2, "63% C 2p, 29% H 1s"], [16.9, 18.1, 1, "30% Cl 3p, 28% Ge 4s"], [17.4, 18.0, 1, "33% Ge 4s, 27% Cl 3p"], [21.1, 32.8, 2, "37% C 2s, 33% H 1s"], [24.6, 14.8, 2, "88% Cl 3s"], [24.7, 33.9, 2, "56% C 2s, 25% H 1s"], [25.4, 13.9, 2, "72% Cl 3s"], [280.1, 435.5, 4, "99% C 1s", "DFT's"]], "BEB_cross_section_Å²": {"10 eV": 0.126, "12 eV": 0.507, "15 eV": 2.54, "20 eV": 6.54, "30 eV": 11.9, "50 eV": 15.9, "70 eV": 16.4, "100 eV": 15.6, "200 eV": 11.9, "500 eV": 6.76, "1000 eV": 4.04}, "its_peak": {"eV": 67, "Å²": 16.4}, "BEB_rate_coefficient_for_Maxwellian_electrons_m³_per_s": {"kT = 2 eV": 4e-16, "kT = 3 eV": 3.4e-15, "kT = 5 eV": 2.3e-14, "kT = 10 eV": 1.2e-13}, "agreement": "Its first level, at 8.85 eV, is 3% above ωB97M-V's vertical ionisation energy. Its peak is 12% above that on Hartree–Fock's levels, and its rate at kT = 3 eV is 21% above theirs."}, "in_ωB97M-V": {"dipole_moment_D": 2.98, "mean_polarisability_Å³": 12.9}, "atoms_in_ωB97X-D3(BJ)_Å": "Ge 0.000 0.000 0.000; C -2.583 0.503 -1.213; C -1.899 -0.465 -0.248; H -2.545 1.528 -0.838; H -3.634 0.227 -1.339; H -2.108 0.483 -2.196; H -1.922 -1.493 -0.616; H -2.358 -0.447 0.743; Cl 0.093 2.044 0.696; Cl 0.939 -0.013 -1.946", "run_times": ["ωB97X-D3(BJ) relaxations of a neutral species, with its vibrations, and its single points in four functionals and with spin–orbit coupling, and its ions at that structure, its Hartree–Fock orbitals and its dipole in small fields, in PySCF (10 atoms): 1,085 s on 4 vCPUs (AMD EPYC).", "ωB97X-D3(BJ) single points of a neutral and its cation, with the neutral's Hartree–Fock orbitals and G0W0 levels, in PySCF (10 atoms): 171 s on 4 vCPUs (Intel Xeon)."]}